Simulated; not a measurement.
{"what": "the C 1s and O 1s XPS lines at a defect", "defect": "a vacancy of Si", "place": "1.3 Å into the 4H-SiC from interface 2, the C face, (000-1), of 4H-SiC under SiO₂", "stack": "SiO₂ on the polar faces of 4H-SiC", "model": "The clean cell has 282 atoms and is 11.1 × 11.1 Å in the plane. It repeats 15 Å of 4H-SiC and 11 Å of amorphous SiO₂, with no vacuum. In the plane the 4H-SiC has r²SCAN's lattice constant (a = 3.078 Å). The film is one small, fully bonded network of about 2.2 g/cm³, which stands in for the glass. Interface 1 has 11 Si–O bonds to the film, with one C adatom on three Si. Interface 2 has eight C–Si and three C–O bonds to the film. The cell is one of 48 networks that were annealed by switching bonds under a model of springs, with eight H atoms on chosen sorts of site. The learned potential PET-MAD relaxed the lowest, and r²SCAN chose among eight for a low energy, a clean gap, a small field in the channel and a usual density. The cell was aged until 47 anneals and pushes with PET-MAD proposed nothing that r²SCAN put 0.01 eV lower. r²SCAN then relaxed its atoms and its period. A real interface has many local structures, and this is only one.", "method": "XPS binding energies by ΔSCF in VASP 6.6.1, with plane waves to 420 eV and PAW potentials, in the screened hybrid HSE06, the meta-GGA r²SCAN and the GGA PBEsol, each self-consistent. A binding energy is the total energy with one core electron taken from one atom, less the ground state's, with the atoms held. The valence electrons relax about the hole. The hole is spherical and has no spin, and the other core electrons are frozen, so there are no multiplets, spin–orbit splittings, satellites or widths. The structures were relaxed beforehand in our DFT code's HSE06. The runs have the one k-point (¼, ¼, ¼). The electron leaves the cell, and the hole's periodic images are removed by this study's own solution of Komsa and Pasquarello's model, with the layers' calculated optical permittivities. That leaves a lone hole at its nearest interface, with the thick layer on each side going on for ever, and with any layer of under 8.5 Å between them as it is. No layer has free carriers. The defect has the lowest form that a search found near its site, from starts that were built by rule or proposed by learned potentials. It's named as it was built, and its bonds show what it became. Only a few of the added and near atoms have a hole. Most near ones were picked for a bond to an added atom or for the largest change of their potential in our DFT code, so they aren't typical. Each charge has the spin that a search for lower electronic states found in our DFT code, and keeps it with the hole. Of the charges that stayed at the defect, those given are up to three that HSE06 has lowest as the Fermi level crosses the gap of 4H-SiC, with the one at its top, and the neutral one of a bare O vacancy. None under −4 was tried, and those over +4 only for some impurities and added protons. The defect's own images are removed by that model too, with static permittivities, and its cell is lined up with the clean stack at the far atoms. The PAW files are C, H, O and Si_GW. VASP's warning from BRMIX comes once, as a charged cell's run starts from neutral atoms' densities, and is harmless there. Where mixing didn't settle, a run went on by direct minimisation, and any error from FEXCP is that first try's.", "known_errors": "Against measurements, this study's HSE06 values (r²SCAN's at metals) were off on average by 0.32 eV (28.4%) in 55 shifts of atoms at interfaces or defects (with the right sign in 50 of the 51 of 0.3 eV or more), 0.33 eV (12.1%) in 16 shifts between layers (with the right sign in 16 of the 16 of 0.3 eV or more) and 0.42 eV (42% of a typical shift of 1 eV) in 38 lines counted from another element's or from a metal's Fermi level. Our marks are 25% with nine right signs in ten for each of the first two groups, and 0.5 eV for the third. By those, the first misses. Without GeO₂'s values, whose miss led us to change Ge's PAW file, the first group was 0.29 eV (26.6%) off, and the first misses. 49 more measured values have no calculated one. A measured peak's assignment to a bonding is itself often inferred, and some were measured on another shell, as Ga's and Ge's 3d. Of the shifts in the first two groups, O's 12 were 0.50 eV (32.1%) off. As a test of the frozen core, HSE06's shifts between gas molecules were set against all-electron ΔSCF in PySCF: C 1s was, on average over 6 shifts, 0.09 eV (2%) off, mostly too large; O 1s was, on average over 15 shifts, 0.02 eV (1%) off. In r²SCAN, a cell of twice the area moved six shifts in three clean stacks by up to 0.04 eV (4% of a shift of 1 eV), and a 4 × 4 mesh of k-points by up to 0.01. A shift between two layers includes this model's interface dipole. Its error can only be judged from the band offsets, which have the functional's own error too. In our DFT code's HSE06 its barrier for holes from 4H-SiC into amorphous SiO₂, at its (0001) face, is 0.64 eV (23%) under the median of 4 laboratories' measurements, which span 1.1 eV. Over this study's defects the size checks average 0.02, 0.03 and 0.07 eV at charges 0, ±1 and ±2 (about 9, 3 and 6% of the initial-state changes), though far-reaching forms have none. At ±3 and ±4, where few have one, the correction for the defect's images averages 0.4 eV (25%). No higher charge has one, so those are the least sure. ", "notes": ["With the defect in charge +2, a neighbouring C has moved into the vacant site; C14 lies 2.4 Å from its own site in the clean stack; C14 has moved onto the site of Si28.", "With the defect in charge +1, a neighbouring C has moved into the vacant site; C14 lies 2.4 Å from its own site in the clean stack; C14 has moved onto the site of Si28.", "With the defect in charge −1, a neighbouring C has moved into the vacant site; C14 lies 2.4 Å from its own site in the clean stack; C14 has moved onto the site of Si28.", "An unpaired electron splits the lines of the atoms that it lies on, and the values are of the mean.", "No value is given where it wasn't run, as r²SCAN's hole had drawn electrons into an empty level. That is so in HSE06 for C14 in charge +2, C14 in charge +1 and C14 in charge −1.", "No value is given where the hole pulls an empty level under the filled ones, and draws electrons into it, which sudden photoemission need not do. That is so in r²SCAN and PBEsol for C14 in charge +2, C14 in charge +1 and C14 in charge −1."], "conventions": "A shift is positive where the binding energy is higher, and counts from a layer's mean line in the clean stack: C 1s from that of the 4H-SiC and O 1s from that of the amorphous SiO₂. A mean line is that of the layer's regular inner atoms, with their mean initial state and the mean screening of up to three of them. A shift's initial-state part is that of the core's Kohn–Sham level in the ground state, and its final-state part is the rest, which comes from how the hole is screened. Each binding energy is calculated as a difference from the same line in a gas, and put on an absolute scale by the measured C 1s at 290.91 eV in CH₄ (as given in Huang, J. Chem. Theory Comput., 20, 7990, 2024) and O 1s at 539.9 eV in H₂O (as given in Huang, J. Chem. Theory Comput., 20, 7990, 2024). A shift uses no measured value. The valence edge of 4H-SiC is its bulk's, at the layer's middle in the clean stack, in each functional's own bands, and a crystal's includes spin–orbit coupling. Its distance from this cell's last filled level is our DFT code's, with r²SCAN's for PBEsol. A measurement from the Fermi level is higher by that level's height over the edge. An IAO charge is an atom's charge in our DFT code's intrinsic atomic orbitals, in HSE06, without the hole. Atoms keep their numbers in the clean stack. A depth counts from the plane that divides two layers, which an interface's own atoms can lie on either side of. Interface 1 is the Si face, (0001), of 4H-SiC under SiO₂. Interface 2 is the C face, (000-1), of 4H-SiC under SiO₂. Added atoms follow the last. A change is an atom's binding energy with the defect, less its own in the clean stack. Places in Å count from the defect's centre, with z across the layers. A size check is what a cell of twice the area, relaxed again, would add to a line's initial-state part, going by the potential at that atom in our DFT code's HSE06. The values don't include it.", "mean_lines_of_the_clean_stack": [{"line": "C 1s", "layer": "4H-SiC", "inner_atoms": 60, "of_which_a_hole_counts_in_the_mean": 1, "shift_eV": "the zero", "C 1s binding energy from the valence edge of 4H-SiC, eV": {"HSE06": 281.51, "r²SCAN": 281.81, "PBEsol": 282.26}, "standard_deviation_of_their_initial_state_shifts_in_PBEsol_eV": 0.1, "slope_of_the_layer's_initial_state_shifts_along_z_in_PBEsol_eV_per_nm": -0.16, "part of the line that is screening by the other layers, in the continuum model, eV": 0.04}, {"line": "O 1s", "layer": "amorphous SiO₂", "inner_atoms": 29, "of_which_a_hole_counts_in_the_mean": 3, "shift_eV": "the zero", "O 1s binding energy from the valence edge of 4H-SiC, eV": {"HSE06": 530.75, "r²SCAN": 531.24, "PBEsol": 531.48}, "standard_deviation_of_their_initial_state_shifts_in_PBEsol_eV": 0.14, "slope_of_the_layer's_initial_state_shifts_along_z_in_PBEsol_eV_per_nm": 0.25, "part of the line that is screening by the other layers, in the continuum model, eV": -0.17}], "the_same_atoms_in_the_clean_stack": [{"atom": "C14", "place": "0.8 Å into the 4H-SiC from interface 2", "bonds_angstrom": {"O271": 1.445, "Si18": 1.874, "Si25": 1.897, "Si28": 1.907}, "iao_charge": -0.57, "C 1s shift, eV": {"HSE06": 1.7, "r²SCAN": 1.7, "PBEsol": 1.64}, "parts_of_PBEsol's_shift_eV": {"initial_state": 1.34, "final_state": 0.3}}, {"atom": "O271", "place": "0.6 Å into the amorphous SiO₂ from interface 2", "bonds_angstrom": {"C14": 1.445, "Si214": 1.624}, "bond_angles_degrees": [126], "iao_charge": -0.67, "O 1s shift, eV": {"HSE06": -0.36, "r²SCAN": -0.39, "PBEsol": -0.33}, "parts_of_PBEsol's_shift_eV": {"initial_state": 0.62, "final_state": -0.95}}], "with_the_defect": [{"charge": "+2", "net_spin_moment_mu_B": 0, "Fermi levels at which our DFT code's HSE06 has it lowest of the charges that stayed at the defect, in eV over the valence edge of 4H-SiC where that layer comes nearest, in a gap of 3.13 eV": [0.0, 1.19], "place": "1.4 Å into the 4H-SiC from interface 2", "new_bonds_angstrom": {"C10–C14": 1.51, "C14–C15": 1.5, "C14–C43": 1.51, "Si18–O271": 1.83, "Si25–O271": 1.9}, "broken_bonds_angstrom": {"C14–Si18": 3.65, "C14–Si25": 3.68, "C14–O271": 3.12}, "atoms_with_a_hole": [{"atom": "C14", "which": "0.5 Å from the defect's centre", "place": "1.5 Å into the 4H-SiC from interface 2", "bonds_angstrom": {"C15": 1.501, "C43": 1.507, "C10": 1.508}, "bond_angles_degrees": [118, 120, 120], "iao_charge": 0.19, "size_check_eV": -0.04}, {"atom": "O271", "which": "2.6 Å from the defect's centre", "place": "0.4 Å into the 4H-SiC from interface 2", "bonds_angstrom": {"Si214": 1.816, "Si18": 1.835, "Si25": 1.896}, "bond_angles_degrees": [105, 113, 114], "iao_charge": -0.8, "O 1s shift, eV": {"HSE06": 2.07, "r²SCAN": 2.0, "PBEsol": 1.81}, "parts_of_PBEsol's_shift_eV": {"initial_state": 3.21, "final_state": -1.4}, "change_eV": {"HSE06": 2.44, "r²SCAN": 2.39, "PBEsol": 2.14}, "parts_of_PBEsol's_change_eV": {"initial_state": 2.6, "final_state": -0.46}, "size_check_eV": -0.05}], "near_atoms_angstrom": {"C14": [-0.31, 0.34, 0.16], "C10": [-1.47, -0.35, -0.53], "C43": [-0.01, 0.05, 1.61], "C15": [0.33, 1.51, -0.53], "O271": [1.81, -1.64, -0.97], "Si23": [-2.01, -2.16, -0.03], "Si204": [0.27, 1.64, -2.45], "Si196": [-1.62, -0.41, -2.45], "Si56": [-0.4, -1.7, 2.41], "O262": [-0.18, 0.15, -2.98], "Si30": [2.12, 2.11, 0.05], "Si59": [1.72, 0.5, 2.45], "Si26": [-2.96, 0.81, 0.02], "Si57": [-1.29, 1.3, 2.47], "Si29": [-0.84, 3.02, -0.05], "Si18": [3.14, -0.82, -0.01], "Si25": [1.01, -3.09, -0.04]}, "PBEsol's initial-state changes of the near atoms' lines, with no hole, eV": {"C14 1s": 2.93, "C10 1s": 2.06, "C43 1s": 1.97, "C15 1s": 2.04, "O271 1s": 2.6, "Si23 2p": 1.07, "Si204 2p": 1.07, "Si196 2p": 1.2, "Si56 2p": 0.99, "O262 1s": 1.27, "Si30 2p": 1.1, "Si59 2p": 1.01, "Si26 2p": 1.05, "Si57 2p": 1.02, "Si29 2p": 1.09, "Si18 2p": 1.92, "Si25 2p": 1.92}}, {"charge": "+1", "net_spin_moment_mu_B": 1, "hirshfeld_spins_in_dft's_HSE06": {"C14": 0.47}, "Fermi levels at which our DFT code's HSE06 has it lowest of the charges that stayed at the defect, in eV over the valence edge of 4H-SiC where that layer comes nearest, in a gap of 3.13 eV": [1.19, 2.55], "place": "1.4 Å into the 4H-SiC from interface 2", "new_bonds_angstrom": {"C10–C14": 1.56, "C14–C15": 1.55, "C14–C43": 1.56, "Si18–O271": 1.84, "Si25–O271": 1.9}, "broken_bonds_angstrom": {"C14–Si18": 3.62, "C14–Si25": 3.65, "C14–O271": 3.11}, "atoms_with_a_hole": [{"atom": "C14", "which": "0.5 Å from the defect's centre", "place": "1.5 Å into the 4H-SiC from interface 2", "bonds_angstrom": {"C15": 1.551, "C10": 1.556, "C43": 1.557}, "bond_angles_degrees": [118, 120, 120], "iao_charge": -0.03, "size_check_eV": -0.02}, {"atom": "O271", "which": "2.6 Å from the defect's centre", "place": "0.4 Å into the 4H-SiC from interface 2", "bonds_angstrom": {"Si214": 1.796, "Si18": 1.837, "Si25": 1.897}, "bond_angles_degrees": [106, 113, 115], "iao_charge": -0.8, "O 1s shift, eV": {"HSE06": 1.58, "r²SCAN": 1.52, "PBEsol": 1.32}, "parts_of_PBEsol's_shift_eV": {"initial_state": 2.74, "final_state": -1.42}, "change_eV": {"HSE06": 1.95, "r²SCAN": 1.91, "PBEsol": 1.65}, "parts_of_PBEsol's_change_eV": {"initial_state": 2.12, "final_state": -0.47}, "size_check_eV": 0.0}], "near_atoms_angstrom": {"C14": [-0.29, 0.32, 0.17], "C10": [-1.51, -0.35, -0.53], "C15": [0.34, 1.55, -0.53], "C43": [-0.02, 0.06, 1.68], "O271": [1.82, -1.65, -0.97], "Si23": [-2.0, -2.14, -0.04], "Si204": [0.29, 1.64, -2.42], "Si196": [-1.62, -0.43, -2.42], "Si56": [-0.39, -1.68, 2.41], "O262": [-0.18, 0.15, -2.96], "Si30": [2.11, 2.11, 0.04], "Si59": [1.71, 0.48, 2.45], "Si26": [-2.94, 0.79, 0.01], "Si57": [-1.26, 1.28, 2.47], "Si29": [-0.81, 3.0, -0.05], "Si25": [1.01, -3.08, -0.04], "Si18": [3.14, -0.81, -0.01]}, "PBEsol's initial-state changes of the near atoms' lines, with no hole, eV": {"C14 1s": 1.37, "C10 1s": 1.2, "C15 1s": 1.19, "C43 1s": 1.12, "O271 1s": 2.12, "Si23 2p": 0.52, "Si204 2p": 0.48, "Si196 2p": 0.59, "Si56 2p": 0.47, "O262 1s": 0.64, "Si30 2p": 0.55, "Si59 2p": 0.48, "Si26 2p": 0.32, "Si57 2p": 0.29, "Si29 2p": 0.35, "Si25 2p": 1.51, "Si18 2p": 1.51}}, {"charge": "−1", "net_spin_moment_mu_B": 1, "hirshfeld_spins_in_dft's_HSE06": {"C14": 0.47}, "Fermi levels at which our DFT code's HSE06 has it lowest of the charges that stayed at the defect, in eV over the valence edge of 4H-SiC where that layer comes nearest, in a gap of 3.13 eV": [2.55, 3.13], "place": "1.4 Å into the 4H-SiC from interface 2", "new_bonds_angstrom": {"C10–C14": 1.56, "C14–C15": 1.56, "C14–C43": 1.56, "Si18–Si25": 2.6, "Si18–O271": 1.76}, "broken_bonds_angstrom": {"C14–Si18": 3.37, "C14–Si25": 3.5, "C14–O271": 3.38}, "atoms_with_a_hole": [{"atom": "C14", "which": "0.5 Å from the defect's centre", "place": "1.5 Å into the 4H-SiC from interface 2", "bonds_angstrom": {"C15": 1.555, "C10": 1.556, "C43": 1.564}, "bond_angles_degrees": [118, 120, 120], "iao_charge": -0.03, "size_check_eV": 0.06}, {"atom": "O271", "which": "2.9 Å from the defect's centre", "place": "0.4 Å into the amorphous SiO₂ from interface 2", "bonds_angstrom": {"Si214": 1.6, "Si18": 1.76}, "bond_angles_degrees": [116], "iao_charge": -0.95, "O 1s shift, eV": {"HSE06": -2.28, "r²SCAN": -2.27, "PBEsol": -2.15}, "parts_of_PBEsol's_shift_eV": {"initial_state": -1.13, "final_state": -1.02}, "change_eV": {"HSE06": -1.92, "r²SCAN": -1.88, "PBEsol": -1.82}, "parts_of_PBEsol's_change_eV": {"initial_state": -1.75, "final_state": -0.07}, "size_check_eV": -0.01}], "near_atoms_angstrom": {"C14": [-0.33, 0.33, 0.19], "C10": [-1.55, -0.33, -0.51], "C15": [0.31, 1.57, -0.51], "C43": [-0.05, 0.06, 1.7], "O271": [2.04, -1.01, -1.8], "Si204": [0.28, 1.65, -2.39], "Si196": [-1.64, -0.41, -2.4], "Si18": [2.77, -0.95, -0.2], "Si23": [-2.04, -2.13, -0.02], "Si30": [2.09, 2.11, 0.06], "Si56": [-0.42, -1.69, 2.45], "O262": [-0.25, 0.21, -2.99], "Si59": [1.69, 0.47, 2.45], "Si25": [1.06, -2.87, 0.11], "Si57": [-1.3, 1.28, 2.47], "Si26": [-2.99, 0.8, 0.01], "Si29": [-0.85, 3.03, -0.05]}, "PBEsol's initial-state changes of the near atoms' lines, with no hole, eV": {"C14 1s": 0.42, "C10 1s": 0.31, "C15 1s": 0.28, "C43 1s": 0.3, "O271 1s": -1.75, "Si204 2p": -0.41, "Si196 2p": -0.38, "Si18 2p": -0.05, "Si23 2p": -0.36, "Si30 2p": -0.48, "Si56 2p": -0.35, "O262 1s": -0.43, "Si59 2p": -0.43, "Si25 2p": -0.8, "Si57 2p": -0.41, "Si26 2p": -0.4, "Si29 2p": -0.39}}], "agreement_of_the_functionals_on_the_changes": {"margin": 0.1, "all methods": {"on_each_atom's_sign": {"agree": 3, "disagree": 0}, "on_each_pair's_order": {"agree": 3, "disagree": 0}}, "r²SCAN against HSE06": {"on_each_atom's_sign": {"agree": 3, "disagree": 0}, "on_each_pair's_order": {"agree": 3, "disagree": 0}, "mean_difference": -0.0167, "mean_absolute_difference_as_percent_of_the_mean_size": 2.1, "mean_absolute_difference_in_changes_between_atoms_as_percent_of_their_mean_size": 2.1}, "PBEsol against HSE06": {"on_each_atom's_sign": {"agree": 3, "disagree": 0}, "on_each_pair's_order": {"agree": 3, "disagree": 0}, "mean_difference": -0.167, "mean_absolute_difference_as_percent_of_the_mean_size": 11.1, "mean_absolute_difference_in_changes_between_atoms_as_percent_of_their_mean_size": 9.2}}, "median minutes for one hole on 32 CPUs, with each functional starting from the last one's orbitals": {"PBEsol": 3.3, "r²SCAN": 4.4, "HSE06": 18.4}, "run_times": ["single points of the ground state in VASP, in PBEsol, then r²SCAN, then HSE06, 4 runs (281 to 282 atoms): 1,246 to 4,583 s each on 32 vCPUs (AMD EPYC, Intel Xeon).", "single points with a core hole in VASP, in PBEsol, then r²SCAN, then HSE06, 9 runs (281 to 282 atoms): 1,084 to 2,943 s each on 32 vCPUs (AMD EPYC, Intel Xeon).", "single points with a core hole in VASP, in PBEsol, then r²SCAN, 3 runs (281 atoms): 708 to 2,626 s each on 32 vCPUs (AMD EPYC)."]}